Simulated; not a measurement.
{"formula": "C21H21ClSn", "space_group": "R3", "property": "refractive index and optical absorption", "method": {"name": "r²SCAN+rVV10 by independent particles, moved to HSE06's gap, without excitons, local fields, phonons or spin–orbit coupling", "program": "dft", "known_error": "In our tests on three crystals of molecules or rare-gas atoms the refractive index was 6 to 9% too high, partly because their relaxed cells are denser than the measured ones."}, "notes": ["The onsets rest on HSE06's gap, which is too narrow in such crystals, and leave out excitons, which lower a real edge and so take back much of that error, or reverse it. In our two tests, that gap lay 0.3 and 0.4 eV above the measured edge of absorption.", "Coordinates of k are in the reciprocal axes of the conventional cell.", "The remaining notes are on the crystal's structure and ground state.", "In a crystal of molecules, the gap in r²SCAN+rVV10 was typically 35 to 45% narrower than by G₀W₀ in our tests."], "structure": {"cell": {"a": 16.713, "c": 5.742}, "sites": [["Sn", "3a", 0, 0, -0.0163], ["C", "9b", 0.0079, 0.516, 0.9001], ["C", "9b", 0.0136, 0.4539, 0.5268], ["C", "9b", 0.058, 0.8576, 0.9673], ["C", "9b", 0.0689, 0.8239, 0.1808], ["C", "9b", 0.0941, 0.5355, 0.4745], ["C", "9b", 0.1385, 0.1115, 0.9142], ["C", "9b", 0.14, 0.3632, 0.0742], ["H", "9b", 0.0125, 0.7962, 0.3057], ["H", "9b", 0.0824, 0.2054, 0.6408], ["H", "9b", 0.0796, 0.3485, 0.7346], ["H", "9b", 0.1503, 0.1044, 0.7304], ["H", "9b", 0.1388, 0.426, 0.115], ["H", "9b", 0.1574, 0.7989, 0.4003], ["H", "9b", 0.1852, 0.0994, 0.0219], ["Cl", "3a", 0, 0, 0.4071]], "relaxed_in": "r²SCAN+rVV10", "starting_structure": "a measured one from the Crystallography Open Database"}, "values": {"refractive_index_at_long_wavelengths": 1.79, "electronic_permittivity": 3.2, "refractive_index_at_589_nm": 1.84, "refractive_index_at_589_nm_by_polarisation": {"across c": 1.85, "along c": 1.84}, "birefringence_at_long_wavelengths": 0.004, "birefringence_at_589_nm": 0.008, "abbe_number": 20, "onset_of_direct_absorption_at_1_per_μm_eV": 4.5, "onset_above_band_gap_eV": 0.03, "onset_of_direct_absorption_at_10_per_μm_eV": 4.53, "direct_absorption_at_589_nm_per_μm": 0, "efficiency_of_an_ideal_solar_cell_0.5_μm_thick_by_direct_absorption_percent": 0.0}, "ground_state": {"method": "r²SCAN+rVV10", "program": "dft", "energy_above_hull_meV_per_atom": 148, "magnetic_order": "none"}, "notes_on_the_results": {"notes": ["Every transition is moved up by 0.69 eV, which makes the least direct gap 4.50 eV, as in HSE06. The band gap in HSE06 is 4.46 eV, and without phonons nothing is absorbed between the two.", "The transition across r²SCAN+rVV10's least direct gap, at a point near k = (0.06, −0.01, 0.33), is weak: its Kane energy 2|p|²/m is 0.64 eV, as a mean over polarisations (0.96 across c and 0.00 along c). The first transition at that point whose mean Kane energy is 1 eV or more lies 0.04 eV higher. But absorption is strong just above that gap, so the transition across the least direct gap doesn't describe the edge.", "The polarisations' onsets lie close together: their spread, from where one reaches 1 per μm to where all do, is 0.07 eV.", "Up to 11 eV, the mean ε₂, smoothed by 0.1 eV, has 5 peaks, of which the lowest in energy and the most prominent are 4.4 at 4.6 eV, 4.1 at 5.4 eV, 5.7 at 6.0 eV and 1.6 at 7.4 eV.", "The remaining notes are on the crystal's structure and ground state.", "Its volume ends 6% smaller than in the measured structure from which it began. The calculation leaves out thermal and zero-point expansion."]}, "run_times": {"this_property": ["HSE06 single point with band energies (44 atoms, 16 k-points, bands at 3 k-points): 65 s on 16 vCPUs (Intel Xeon).", "r²SCAN+rVV10 single point with independent-particle optics (44 atoms, 54 k-points, 173 bands, k·p interpolation between the k-points): 19 s on 16 vCPUs (AMD EPYC).", "r²SCAN+rVV10 single point with independent-particle optics (44 atoms, 54 k-points, 1 k-point for the optics, 68 empty bands): 45 s on 16 vCPUs (Intel Xeon).", "Together these used 34 vCPU-minutes."]}}